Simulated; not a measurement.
{"formula": "Li2SrBr4", "space_group": "C2/m", "property": "effective masses", "method": {"name": "r²SCAN+rVV10 without spin–orbit coupling or phonons, as the bare bands' conductivity masses, averaged over each edge's carriers at 300 K", "program": "The DFT code and BoltzTraP2 26.3.1", "known_error": "In our tests against HSE06 with spin–orbit coupling, r²SCAN's mean masses were 8% off for the electrons of 12 semiconductors and 13% off for the holes of nine, which were mostly too light."}, "notes": ["A carrier's mass is the harmonic mean over directions.", "The distance to the next band is the least at one k-point, among the states within 0.1 eV of the edge.", "The remaining notes are on the crystal's structure and ground state.", "The gap of a halide in r²SCAN+rVV10 is typically 25 to 35% too narrow, by our tests."], "caution": "The crystal's structure or ground state is in some doubt; see the notes after the results.", "structure": {"cell": {"a": 13.768, "b": 4.494, "c": 6.94, "beta": 104}, "sites": [["Li", "4i", 0.3173, 0, 0.402], ["Sr", "2a", 0, 0, 0], ["Br", "4i", 0.1332, 0, 0.4232], ["Br", "4i", 0.3702, 0, 0.0858]], "relaxed_in": "r²SCAN+rVV10", "starting_structure": "a calculated one from the Alexandria database"}, "values": {"electron_mass_mₑ": 0.38, "electron_masses_by_direction_mₑ": {"at 29° from the normal to the ab plane": 0.36, "along b": 0.37, "at 6° from [10−1]": 0.41}, "electron_density_of_states_mass_mₑ": 0.38, "effective_density_of_conduction_states_at_300_K_per_cm3": 5.8e+18, "conduction_bottom_at": "Γ", "distance_to_the_next_conduction_band_eV": 0.8, "hole_mass_mₑ": 2.2, "hole_masses_by_direction_mₑ": {"at 3° from the normal to the bc plane": 1.2, "along b": 2.2, "at 3° from c": 9.2}, "hole_density_of_states_mass_mₑ": 2.4, "effective_density_of_valence_states_at_300_K_per_cm3": 9.3e+19, "valence_top_at": "Γ", "distance_to_the_next_valence_band_eV": 0.17}, "ground_state": {"method": "r²SCAN+rVV10", "program": "dft", "energy_above_hull_meV_per_atom": 53, "magnetic_order": "none"}, "notes_on_the_results": {"notes": ["The remaining notes are on the crystal's structure and ground state.", "Learned potentials relaxed some other structures of this formula and put them higher, and DFT didn't calculate them, so one may still be lower."]}, "run_times": {"this_property": ["r²SCAN+rVV10 single point with band energies, 2 runs (7 atoms, 50 k-points): 6 s (bands at 42 k-points) and 8 s (bands at 69 k-points) on 4 vCPUs (AMD EPYC).", "r²SCAN+rVV10 single point with band energies, 4 runs (7 atoms, 50 k-points): from 3 s (bands at 217 k-points) to 5 s (bands at 320 k-points) on 16 vCPUs (AMD EPYC), summing to 16 s.", "BoltzTraP2, band interpolation and Boltzmann transport (7 atoms, 5 bands, 587 irreducible k-points): 27 s on 4 vCPUs (Intel Xeon).", "Together these used 7.0 vCPU-minutes."]}}